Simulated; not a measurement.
{"formula": "Ba2Ir2Al3", "space_group": "C2/m", "property": "electric field gradients and quadrupole couplings", "method": {"name": "r²SCAN", "program": "dft", "known_error": "These runs use's own PAW data, which differ from the ground state's."}, "notes": ["The gradients are for atoms at rest. Vzz is the tensor's principal value of largest size. A coupling is the size of eQVzz/h, for the isotope's tabulated quadrupole moment Q (Stone, IAEA, INDC(NDS)-0833, 2021). A site's number counts its element's sites in the structure's order.", "Spin–orbit coupling is left out, which can move the gradients at and beside Ir. In our tests it moved some heavy elements' by next to nothing, and Bi's in Bi₂Se₃ by over half."], "caution": "Some of these results are doubtful; see the notes after them.", "values": {"sites": {"Ba": {"Vzz_1e21_V_per_m2": -21.5, "asymmetry": 0.44, "isotope": "137Ba", "quadrupole_coupling_size_MHz": 123, "highest_NQR_line_MHz": 63.4}, "Ir": {"Vzz_1e21_V_per_m2": -30.8, "asymmetry": 0.96, "Vzz_axis": "at 55° to its shortest bond (to Al)", "isotope": "191Ir", "quadrupole_coupling_size_MHz": 608, "highest_NQR_line_MHz": 347}, "Al1": {"Vzz_1e21_V_per_m2": 4.58, "asymmetry": 0.66, "isotope": "27Al", "quadrupole_coupling_size_MHz": 16.2, "highest_NQR_line_MHz": 4.55}, "Al2": {"Vzz_1e21_V_per_m2": 3.6, "asymmetry": 0.34, "isotope": "27Al", "quadrupole_coupling_size_MHz": 12.7, "highest_NQR_line_MHz": 3.74}}}, "structure": {"cell": {"a": 11.958, "b": 4.142, "c": 7.897, "beta": 123.09}, "sites": [["Ba", "4i", 0.3604, 0, 0.2403], ["Ir", "4i", 0.3845, 0, 0.7866], ["Al", "2a", 0, 0, 0], ["Al", "4i", 0.1647, 0, 0.4306]], "relaxed_in": "r²SCAN", "starting_structure": "a calculated one from the Alexandria database"}, "ground_state": {"method": "r²SCAN", "program": "dft", "energy_above_hull_meV_per_atom": null, "magnetic_order": "none"}, "notes_on_the_results": {"notes": ["By Löwdin's projections in the DFT code, Ir's d orbitals hold 8.23 electrons, and dxy + dx²−y² − (dxz + dyz)/2 − dz² is +0.12, with z along the axis of Vzz. These counts move charge from anions to cations, so they compare only between sites with like neighbours, and to about 0.03 electron. A positive imbalance makes Vzz more positive, but uneven p orbitals, which aren't counted, often outweigh it.", "The gradient at Ir is less sure than the known error says.", "At Ba, Al1 and Al2, a coarser mesh of k-points may change the gradient by up to a quarter, or by 0.04 × 10²¹ V/m² where it is small.", "Where the asymmetry is near 1, Vzz's sign and axis say little.", "The remaining notes are on the crystal's structure and ground state.", "We don't give the energy above the hull, which is in doubt."]}, "run_times": {"this_property": ["r²SCAN single point with electric field gradients (7 atoms, 2,700 k-points): 1.8 min on 4 vCPUs (Intel Xeon).", "r²SCAN single point with electric field gradients on a coarser k-mesh as a check (7 atoms, 1,120 k-points): 32 s on 4 vCPUs (Intel Xeon).", "r²SCAN single point (7 atoms, 576 k-points): 9 s on 16 vCPUs (AMD EPYC).", "Together these used 12 vCPU-minutes."]}}